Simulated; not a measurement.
{"formula": "AgSnAsS4", "space_group": "Imma", "property": "effective masses", "method": {"name": "r²SCAN without spin–orbit coupling or phonons, as the bare bands' conductivity masses, averaged over each edge's carriers at 300 K", "program": "The DFT code and BoltzTraP2 26.3.1", "known_error": "In our tests against HSE06 with spin–orbit coupling, r²SCAN's mean masses were 8% off for the electrons of 12 semiconductors and 13% off for the holes of nine, which were mostly too light."}, "notes": ["A carrier's mass is the harmonic mean over directions.", "The distance to the next band is the least at one k-point, among the states within 0.1 eV of the edge.", "Coordinates of k are in the reciprocal axes of the conventional cell.", "The remaining notes are on the crystal's structure and ground state.", "r²SCAN puts Cu's and Ag's filled d levels too high, so such a compound's gap is typically 0.6 to 1.1 eV too narrow, and can close."], "values": {"electron_mass_mₑ": 0.35, "electron_masses_by_direction_mₑ": {"along a": 0.29, "along b": 0.35, "along c": 0.41}, "electron_density_of_states_mass_mₑ": 0.35, "effective_density_of_conduction_states_at_300_K_per_cm3": 5.2e+18, "conduction_bottom_at": "Γ", "distance_to_the_next_conduction_band_eV": 0.16, "hole_mass_mₑ": 1.4, "hole_masses_by_direction_mₑ": {"along a": 0.76, "along b": 1.5, "along c": 4.6}, "hole_density_of_states_mass_mₑ": 4.7, "effective_density_of_valence_states_at_300_K_per_cm3": 2.6e+20, "valence_top_at": "near k = (0.37, 0.53, 0.03)", "distance_to_the_next_valence_band_eV": 0.0}, "structure": {"cell": {"a": 7.584, "b": 7.677, "c": 10.659}, "sites": [["Ag", "4e", 0, 0.25, 0.6339], ["Sn", "4a", 0, 0, 0], ["As", "4c", 0.25, 0.25, 0.25], ["S", "8h", 0, 0.0196, 0.2384], ["S", "8i", 0.2315, 0.25, 0.0051]], "relaxed_in": "r²SCAN", "starting_structure": "a calculated one from the Alexandria database"}, "ground_state": {"method": "r²SCAN", "program": "dft", "energy_above_hull_meV_per_atom": 53, "magnetic_order": "none"}, "run_times": {"this_property": ["r²SCAN single point with band energies, 2 runs (14 atoms, 4×4×4 k-mesh): 12 s (bands at 1 k-point) and 21 s (bands at 38 k-points) on 4 vCPUs (AMD EPYC).", "r²SCAN single point with band energies, 5 runs (14 atoms, 4×4×4 k-mesh): from 16 s (bands at 263 k-points) to 35 s (bands at 320 k-points) on 16 vCPUs (AMD EPYC), summing to 1.8 min.", "BoltzTraP2, band interpolation and Boltzmann transport (14 atoms, 4 bands, 761 irreducible k-points): 17 s on 4 vCPUs (AMD EPYC).", "Together these used 33 vCPU-minutes."]}}